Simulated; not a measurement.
{"formula": "Zr2TiRu5B2", "space_group": "P4/mbm", "property": "plasma frequency and Fermi velocity", "method": {"name": "r²SCAN", "program": "The DFT code and BoltzTraP2 26.3.1", "known_error": "In our tests on 28 metals, its plasma frequencies missed the measured ones by 13% in the median and were mostly too high, most of all in the magnets Fe and FeSn, at 1.7 and 2.6 times the measured."}, "notes": ["BoltzTraP2 interpolated the bands from 3575 irreducible k-points. The sums over the Fermi surface are at 300 K, without spin–orbit coupling. The plasma frequency is Drude's, unscreened. All electrons are taken to have one mean free path λ, which isn't calculated. Correlations that make electrons heavier are left out."], "values": {"plasma_frequency_eV": 3.39, "rms_fermi_velocity_1e5_m_per_s": 3.33, "resistivity_times_mean_free_path_1e-16_ohm_m2": 15.8, "lowest_plasma_frequency_eV": 3.29, "highest_plasma_frequency_eV": 3.58, "resistivity_times_mean_free_path_along_best_axis_1e-16_ohm_m2": 13.2, "resistivity_times_mean_free_path_along_worst_axis_1e-16_ohm_m2": 17.5}, "structure": {"cell": {"a": 9.363, "c": 3.083}, "sites": [["Zr", "4g", 0.1752, 0.6752, 0], ["Ti", "2a", 0, 0, 0], ["Ru", "2c", 0, 0.5, 0.5], ["Ru", "8j", 0.0714, 0.2157, 0.5], ["B", "4g", 0.3765, 0.8765, 0]], "relaxed_in": "r²SCAN", "starting_structure": "a calculated one from the Alexandria database"}, "ground_state": {"method": "r²SCAN", "program": "dft", "energy_above_hull_meV_per_atom": 0, "magnetic_order": "none"}, "notes_on_the_results": {"notes": ["The plasma frequency is 3.29 eV in the ab plane and 3.58 along c, with a root mean square of 3.39. On their own k-mesh, these sums have 0.54 states per eV and atom at the Fermi level.", "The resistivity times λ is 17.5 × 10⁻¹⁶ Ω m² in the ab plane and 13.2 along c, with a harmonic mean of 15.8."]}, "run_times": {"this_property": ["r²SCAN single point with band energies, 16 runs (20 atoms, 162 k-points): from 11 s (bands at 45 k-points) to 62 s (bands at 715 k-points) on 16 vCPUs (AMD EPYC), summing to 11 min.", "BoltzTraP2, band interpolation and Boltzmann transport, 5 runs (20 atoms): from 2 s (12 bands, 45 irreducible k-points) to 19 s (13 bands, 1,344 irreducible k-points) on 4 vCPUs (AMD EPYC), summing to 35 s.", "BoltzTraP2, band interpolation and Boltzmann transport (20 atoms, 13 bands, 3,575 irreducible k-points): 78 s on 32 vCPUs (AMD EPYC).", "Together these used 3.7 vCPU-hours."]}}